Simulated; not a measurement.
{"material": "amorphous GeMgO₃ on 4H-SiC", "family": "amorphous insulators on GaN and silicon carbide", "design": {"channel": "4H-SiC", "host": "Ge", "guest": "Mg", "share": 0.5, "nitrogen": 0}, "what": "one cell of amorphous GeMgO₃", "formula": "Mg24Ge24O72", "method": "Quenched from the melt with the learned potential PET-MAD, which also gave the vibrations, and relaxed with its cell in r²SCAN (our DFT code). The gap with vibrations is from one snapshot, so its difference from the gap at rest is noisy. A gap is at Γ. It passes over one filled level for every 20 anions, and up to as many empty ones that are spread over fewer than ten atoms. The optical permittivity is from r²SCAN in VASP.", "check_against_measurements": {"summary": "Barriers for holes were compared with 18 photoemission values from three groups, mostly of simple oxides on GaN. A change of insulator within one group's values was 0.63 eV off, against 1.03 eV for predicting no change, but among the metal oxides alone it was hardly better than predicting no change. Barriers for electrons failed the same check (1.6 eV off, no better than no change), and oxynitrides, the interface's own dipole and the other properties are unchecked.", "properties": {"barrier for holes": {"bar": "missed, with an error in a change of 0.63 eV, where 0.5 was allowed and predicting no change gives 1.03", "least_change_taken_as_resolved": "0.65 eV"}}, "failed": {"barrier for electrons": "an error in a change of 1.63 eV, against a bar of 0.50 and 1.60 for predicting no change"}}, "known_limit": "Against 12 measured cases on GaN and SiC, ten of this method's conduction edges were within about 0.8 eV, as often high as low. MgO's was about 3 eV too low, and that of an oxide of Al and Ti 1.5 eV too high. So a change in the barrier for electrons between insulators was no better than predicting none.", "caveats": ["By our own rule, a cell is partly crystallised if its cations' strongest Bragg peak is over half a perfect crystal's. Glassy ones have 0.15 to 0.4 of it, and some lie between.", "The hybrid's gaps of these glasses can miss those of real films by about 2 eV either way. Silica's is 9.9 eV against a measured 8.9 (Afanas'ev and Stesmans, 2000), and MgO's barriers on GaN are 2.3 eV for holes and 0.1 for electrons, against a measured 1.2 and 2.8 (Supardan and colleagues, 2019)."], "quench_ps": 14.7, "partly_crystallised": false, "density_g_cm3": 3.772, "optical_permittivity_zz": 2.846, "gap_ev": {"r2scan": 3.481, "hse06": 4.631, "dielectric_dependent_pbe0": 6.405, "dielectric_dependent_pbe0_with_vibrations": 5.968}, "cations": {"Ge": {"anions_around": 4.125, "median_bond_angstrom": 1.762}, "Mg": {"anions_around": 4.875, "median_bond_angstrom": 2.051}}, "largest_force_left_ev_angstrom": 0.017, "structure_from_learned_potential": {"lattice_angstrom": [[11.587, 0.0, 0.0], [0.0, 11.587, 0.0], [0.0, 0.0, 11.587]], "sites_fractional": [["O", 0.3131, 0.1386, 0.2048], ["O", 0.1773, 0.1437, 0.855], ["O", 0.2042, 0.6464, 0.3571], ["O", 0.1187, 0.2758, 0.106], ["O", 0.2243, 0.7089, 0.8402], ["Ge", 0.9696, 0.4148, 0.7564], ["Ge", 0.9223, 0.6794, 0.8581], ["O", 0.7489, 0.3578, 0.4926], ["O", 0.2478, 0.3844, 0.3197], ["Mg", 0.3753, 0.7978, 0.799], ["O", 0.6294, 0.0279, 0.5523], ["O", 0.0571, 0.9122, 0.8961], ["Ge", 0.5829, 0.8006, 0.3386], ["O", 0.5599, 0.317, 0.9072], ["Ge", 0.6861, 0.3474, 0.6267], ["O", 0.3503, 0.5374, 0.1932], ["Ge", 0.7004, 0.0316, 0.4223], ["O", 0.4849, 0.9061, 0.679], ["O", 0.1993, 0.5498, 0.6539], ["Ge", 0.2725, 0.0446, 0.9172], ["Ge", 0.8041, 0.9222, 0.027], ["Mg", 0.2294, 0.4113, 0.1359], ["Ge", 0.9593, 0.9222, 0.7814], ["Mg", 0.0459, 0.9848, 0.0456], ["Ge", 0.5528, 0.9146, 0.9733], ["O", 0.9142, 0.8987, 0.123], ["O", 0.0658, 0.5658, 0.199], ["O", 0.7246, 0.7553, 0.3651], ["Ge", 0.7792, 0.5213, 0.1828], ["O", 0.6847, 0.2317, 0.7232], ["Mg", 0.2493, 0.9652, 0.202], ["O", 0.2731, 0.0365, 0.5511], ["O", 0.3854, 0.5693, 0.453], ["Mg", 0.45, 0.041, 0.5761], ["O", 0.1249, 0.3732, 0.782], ["Ge", 0.4321, 0.2781, 0.5926], ["Mg", 0.6774, 0.948, 0.7087], ["O", 0.2224, 0.7941, 0.5597], ["O", 0.2995, 0.9546, 0.8024], ["O", 0.9761, 0.7576, 0.3301], ["Ge", 0.8522, 0.6853, 0.3916], ["Ge", 0.1058, 0.6999, 0.2559], ["Mg", 0.2075, 0.5348, 0.8454], ["Mg", 0.5376, 0.1636, 0.8284], ["O", 0.1496, 0.2687, 0.5554], ["Mg", 0.7876, 0.2889, 0.3359], ["O", 0.5383, 0.5101, 0.018], ["O", 0.3591, 0.3389, 0.0446], ["O", 0.5369, 0.2164, 0.1472], ["O", 0.9652, 0.127, 0.9954], ["Mg", 0.7627, 0.6303, 0.6762], ["O", 0.747, 0.0562, 0.0828], ["Mg", 0.6221, 0.3429, 0.0817], ["Ge", 0.8452, 0.1748, 0.07], ["Mg", 0.6068, 0.069, 0.1927], ["O", 0.681, 0.837, 0.0315], ["O", 0.9339, 0.1581, 0.5318], ["O", 0.613, 0.948, 0.3202], ["O", 0.711, 0.3934, 0.2186], ["O", 0.3659, 0.4769, 0.8313], ["Mg", 0.0701, 0.2516, 0.9276], ["Ge", 0.0616, 0.1842, 0.2084], ["O", 0.8497, 0.9583, 0.6653], ["Mg", 0.9615, 0.9324, 0.2921], ["O", 0.8323, 0.9166, 0.8771], ["O", 0.3212, 0.3784, 0.6126], ["O", 0.1507, 0.7976, 0.1543], ["O", 0.1186, 0.1901, 0.3512], ["O", 0.3957, 0.1294, 0.9543], ["O", 0.4253, 0.2018, 0.4645], ["Mg", 0.2061, 0.0665, 0.7024], ["O", 0.5379, 0.3893, 0.6104], ["O", 0.4978, 0.9781, 0.0958], ["O", 0.4991, 0.7928, 0.4685], ["Mg", 0.746, 0.3242, 0.8528], ["Ge", 0.9444, 0.008, 0.5523], ["O", 0.8623, 0.629, 0.5299], ["O", 0.4327, 0.1682, 0.6953], ["Ge", 0.305, 0.5217, 0.3364], ["O", 0.7599, 0.2792, 0.0129], ["O", 0.9943, 0.554, 0.8112], ["O", 0.6825, 0.624, 0.1367], ["O", 0.4432, 0.6776, 0.6825], ["O", 0.0529, 0.953, 0.4513], ["Ge", 0.4003, 0.1936, 0.0942], ["Ge", 0.448, 0.4166, 0.9365], ["O", 0.677, 0.7706, 0.65], ["Mg", 0.3844, 0.5338, 0.6278], ["Ge", 0.0313, 0.2511, 0.4628], ["Ge", 0.2011, 0.9238, 0.4847], ["Ge", 0.5318, 0.7788, 0.6181], ["O", 0.8493, 0.5533, 0.3163], ["O", 0.974, 0.7664, 0.7425], ["O", 0.9991, 0.6922, 0.9903], ["Mg", 0.5034, 0.5989, 0.1604], ["Ge", 0.0198, 0.5515, 0.0562], ["O", 0.2712, 0.8917, 0.3544], ["O", 0.918, 0.3145, 0.8496], ["Mg", 0.2933, 0.2241, 0.3603], ["O", 0.6026, 0.0073, 0.8621], ["O", 0.699, 0.1472, 0.3288], ["O", 0.8435, 0.9715, 0.4258], ["O", 0.7756, 0.6586, 0.8537], ["O", 0.4981, 0.7813, 0.9227], ["Ge", 0.1692, 0.3997, 0.6353], ["Mg", 0.1596, 0.7965, 0.9702], ["O", 0.881, 0.4945, 0.0686], ["O", 0.2258, 0.9614, 0.0333], ["O", 0.9518, 0.3483, 0.385], ["Mg", 0.3361, 0.7399, 0.4263], ["O", 0.9055, 0.2035, 0.2101], ["O", 0.7648, 0.4545, 0.7119], ["Mg", 0.8828, 0.463, 0.4856], ["Mg", 0.1457, 0.712, 0.6854], ["Mg", 0.6443, 0.6755, 0.9706], ["O", 0.1387, 0.4836, 0.9977], ["O", 0.0531, 0.9933, 0.6742], ["O", 0.4861, 0.7357, 0.2515], ["O", 0.9974, 0.4219, 0.6078], ["O", 0.0798, 0.0332, 0.2048]]}, "structure_after_r2scan": {"lattice_angstrom": [[11.466, 0.09, 0.124], [0.09, 11.879, 0.407], [0.124, 0.407, 11.257]], "sites_fractional": [["O", 0.313, 0.1384, 0.2056], ["O", 0.1756, 0.1493, 0.8448], ["O", 0.2028, 0.6401, 0.3647], ["O", 0.1215, 0.2739, 0.1043], ["O", 0.2249, 0.7092, 0.8363], ["Ge", 0.97, 0.4244, 0.7621], ["Ge", 0.9185, 0.6835, 0.8549], ["O", 0.7541, 0.3548, 0.4948], ["O", 0.2468, 0.382, 0.3322], ["Mg", 0.3719, 0.8028, 0.7941], ["O", 0.628, 0.0284, 0.5556], ["O", 0.0588, 0.9153, 0.8984], ["Ge", 0.5835, 0.803, 0.3271], ["O", 0.561, 0.3209, 0.9073], ["Ge", 0.6844, 0.3484, 0.6307], ["O", 0.3436, 0.5386, 0.1932], ["Ge", 0.699, 0.0279, 0.4202], ["O", 0.4821, 0.895, 0.6753], ["O", 0.2007, 0.5493, 0.6525], ["Ge", 0.2754, 0.0508, 0.906], ["Ge", 0.8026, 0.9223, 0.0341], ["Mg", 0.2244, 0.4123, 0.1423], ["Ge", 0.9613, 0.9253, 0.7818], ["Mg", 0.0547, 0.9818, 0.0502], ["Ge", 0.5435, 0.9126, 0.9833], ["O", 0.9157, 0.8965, 0.1289], ["O", 0.0613, 0.5613, 0.2091], ["O", 0.7322, 0.768, 0.3392], ["Ge", 0.7723, 0.5186, 0.187], ["O", 0.686, 0.231, 0.7323], ["Mg", 0.3061, 0.9656, 0.1863], ["O", 0.2755, 0.0425, 0.5314], ["O", 0.3929, 0.5644, 0.4508], ["Mg", 0.4491, 0.0421, 0.5839], ["O", 0.1243, 0.3801, 0.7922], ["Ge", 0.4324, 0.2807, 0.5868], ["Mg", 0.6768, 0.9416, 0.711], ["O", 0.2369, 0.7979, 0.5603], ["O", 0.3031, 0.9671, 0.7899], ["O", 0.9787, 0.7515, 0.3344], ["Ge", 0.847, 0.6841, 0.3869], ["Ge", 0.1048, 0.6919, 0.2563], ["Mg", 0.2106, 0.5375, 0.8443], ["Mg", 0.5402, 0.1678, 0.8298], ["O", 0.1385, 0.2609, 0.5774], ["Mg", 0.794, 0.2789, 0.3434], ["O", 0.5362, 0.5073, 0.0205], ["O", 0.3536, 0.3454, 0.0428], ["O", 0.5311, 0.2141, 0.1421], ["O", 0.9666, 0.1252, 0.9984], ["Mg", 0.7533, 0.6241, 0.6788], ["O", 0.7453, 0.0534, 0.085], ["Mg", 0.6212, 0.3442, 0.0939], ["Ge", 0.8466, 0.1687, 0.0793], ["Mg", 0.6007, 0.071, 0.1915], ["O", 0.6756, 0.8411, 0.0459], ["O", 0.9271, 0.1533, 0.5104], ["O", 0.6058, 0.9503, 0.323], ["O", 0.7084, 0.3917, 0.2297], ["O", 0.3691, 0.4786, 0.8218], ["Mg", 0.0708, 0.2506, 0.9268], ["Ge", 0.0675, 0.1746, 0.2105], ["O", 0.8494, 0.9581, 0.6644], ["Mg", 0.9662, 0.9254, 0.2951], ["O", 0.83, 0.9128, 0.8807], ["O", 0.3173, 0.3782, 0.605], ["O", 0.1512, 0.7849, 0.1446], ["O", 0.1246, 0.1868, 0.3556], ["O", 0.3934, 0.1388, 0.9486], ["O", 0.4342, 0.2109, 0.4585], ["Mg", 0.1983, 0.0879, 0.6839], ["O", 0.5348, 0.3887, 0.6097], ["O", 0.4813, 0.974, 0.1068], ["O", 0.5049, 0.7776, 0.4638], ["Mg", 0.7419, 0.3245, 0.8598], ["Ge", 0.9454, 0.0068, 0.5447], ["O", 0.8506, 0.622, 0.53], ["O", 0.4319, 0.1687, 0.695], ["Ge", 0.3034, 0.5165, 0.3438], ["O", 0.7587, 0.2761, 0.0262], ["O", 0.9874, 0.562, 0.8036], ["O", 0.6739, 0.6211, 0.1376], ["O", 0.4532, 0.6686, 0.6882], ["O", 0.057, 0.9432, 0.4508], ["Ge", 0.3937, 0.2018, 0.087], ["Ge", 0.4523, 0.422, 0.9342], ["O", 0.6826, 0.7729, 0.6479], ["Mg", 0.3903, 0.5281, 0.6356], ["Ge", 0.0356, 0.2507, 0.4638], ["Ge", 0.2114, 0.9251, 0.4756], ["Ge", 0.5359, 0.7736, 0.6167], ["O", 0.8424, 0.5556, 0.3174], ["O", 0.9806, 0.776, 0.7421], ["O", 0.9921, 0.6912, 0.9902], ["Mg", 0.495, 0.6035, 0.1579], ["Ge", 0.0166, 0.5528, 0.0629], ["O", 0.2844, 0.8891, 0.3449], ["O", 0.9144, 0.3198, 0.8545], ["Mg", 0.2966, 0.2161, 0.3619], ["O", 0.5932, 0.005, 0.8644], ["O", 0.6954, 0.1464, 0.3232], ["O", 0.8431, 0.9677, 0.4231], ["O", 0.7711, 0.6609, 0.8535], ["O", 0.4923, 0.7845, 0.9342], ["Ge", 0.1668, 0.4017, 0.6368], ["Mg", 0.1558, 0.7909, 0.9663], ["O", 0.878, 0.4949, 0.0715], ["O", 0.2331, 0.9654, 0.0306], ["O", 0.9596, 0.353, 0.3829], ["Mg", 0.3404, 0.7336, 0.4203], ["O", 0.9088, 0.1959, 0.2191], ["O", 0.7527, 0.4539, 0.7149], ["Mg", 0.8833, 0.4624, 0.4796], ["Mg", 0.1472, 0.71, 0.6792], ["Mg", 0.6444, 0.6865, 0.9722], ["O", 0.1388, 0.4922, 0.0025], ["O", 0.0522, 0.0039, 0.6693], ["O", 0.4846, 0.7419, 0.2423], ["O", 0.0013, 0.431, 0.6077], ["O", 0.0823, 0.0294, 0.209]]}, "run_times": ["r²SCAN and HSE06 on the channel's crystal in our DFT code (8 atoms): 8 s on 16 vCPUs (Intel Xeon).", "melt, quench and vibrations of the glass with PET-MAD, 6 runs (120 atoms): 2,277 to 2,876 s each on 4 vCPUs (AMD EPYC).", "r²SCAN relaxation of the glass in our DFT code, 6 runs (120 atoms): 166 to 656 s each on 16 vCPUs (AMD EPYC, Intel Xeon).", "levels of the glass in our DFT code, once with HSE06 and twice with dielectric-dependent PBE0, 6 runs (120 atoms): 335 to 704 s each on 16 vCPUs (AMD EPYC).", "melt and quench of the insulator on the channel with PET-MAD, 10 runs (290 atoms): 1,160 to 1,553 s each on 16 vCPUs (AMD EPYC).", "r²SCAN relaxation of the stack in our DFT code, 10 runs (386 atoms): 234 to 552 s each on 16 vCPUs (Intel Xeon)."]}